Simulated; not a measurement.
{"formula": "AgPd2Rh3Se8", "space_group": "R3m", "property": "plasma frequency and Fermi velocity", "method": {"name": "r²SCAN", "program": "The DFT code and BoltzTraP2 26.3.1", "known_error": "In our tests on 28 metals, its plasma frequencies missed the measured ones by 13% in the median and were mostly too high, most of all in the magnets Fe and FeSn, at 1.7 and 2.6 times the measured."}, "notes": ["BoltzTraP2 interpolated the bands from 198 irreducible k-points. The sums over the Fermi surface are at 300 K, without spin–orbit coupling. The plasma frequency is Drude's, unscreened. All electrons are taken to have one mean free path λ, which isn't calculated. Correlations that make electrons heavier are left out."], "values": {"plasma_frequency_eV": 2.27, "rms_fermi_velocity_1e5_m_per_s": 2.56, "resistivity_times_mean_free_path_1e-16_ohm_m2": 25.9, "lowest_plasma_frequency_eV": 2.18, "highest_plasma_frequency_eV": 2.31, "resistivity_times_mean_free_path_along_best_axis_1e-16_ohm_m2": 24.3, "resistivity_times_mean_free_path_along_worst_axis_1e-16_ohm_m2": 29.8}, "structure": {"cell": {"a": 7.405, "c": 18.416}, "sites": [["Ag", "3a", 0, 0, 0], ["Pd", "3a", 0, 0, 0.2532], ["Pd", "3a", 0, 0, 0.6267], ["Rh", "9b", 0.1668, 0.8332, 0.4605], ["Se", "3a", 0, 0, 0.3894], ["Se", "3a", 0, 0, 0.862], ["Se", "9b", 0.148, 0.852, 0.7172], ["Se", "9b", 0.1809, 0.8191, 0.205]], "relaxed_in": "r²SCAN", "starting_structure": "a calculated one from the Alexandria database"}, "ground_state": {"method": "r²SCAN", "program": "dft", "energy_above_hull_meV_per_atom": 25, "magnetic_order": "none"}, "notes_on_the_results": {"notes": ["The plasma frequency is 2.31 eV in the ab plane and 2.18 along c, with a root mean square of 2.27. On their own k-mesh, these sums have 0.63 states per eV and atom at the Fermi level.", "The resistivity times λ is 24.3 × 10⁻¹⁶ Ω m² in the ab plane and 29.8 along c, with a harmonic mean of 25.9."]}, "run_times": {"this_property": ["r²SCAN single point with band energies, 5 runs (14 atoms, 196 k-points): from 22 s (bands at 40 k-points) to 1.7 min (bands at 320 k-points) on 16 vCPUs, summing to 4.3 min.", "BoltzTraP2, band interpolation and Boltzmann transport, 3 runs (14 atoms): from 3 s (6 bands, 40 irreducible k-points) to 4 s (5 bands, 85 irreducible k-points) on 4 vCPUs (AMD EPYC), summing to 10 s.", "Together these used 70 vCPU-minutes."]}}